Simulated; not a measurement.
{"formula": "Mg2OSe", "space_group": "Pmmn", "property": "point defect", "of": {"defect": "interstitial H"}, "method": {"name": "HSE06 supercell at one k-point, with the atoms held where r²SCAN left them after a search in PBEsol, and corrected for its size", "program": "VASP 6.6.1, with our DFT code for the band gap and the permittivities, and pydefect 0.10.1 for the correction", "known_error": "Hydrogen's levels were 0.09 eV from measured ones on average in eight semiconductors, though in wide gaps it came out deep where a shallow state is also seen."}, "notes": ["Charges from +1 to −1 were calculated, in a supercell of 64 atoms whose images lie 10.9 Å apart. There, at one mean-value k-point, away from Γ, VASP relaxed eleven defect structures with PBEsol, and then, with r²SCAN, the best at each charge that the defect held. A relaxation stops, often at its first step in the second functional, once it is predicted to gain under 4 meV more in the first or 8 meV in the second, and that gain is counted. One that runs out of steps may have up to 50 meV left. The size correction (after Kumagai and Oba) uses a static permittivity of 12.6 to 15.2 by axis.", "Only its likeliest places were calculated, so a lower one may have been missed. Only the nearest neighbours are listed, so longer bonds may be left out.", "The remaining notes are on the crystal's structure and ground state.", "The gap in r²SCAN is typically 20 to 30% too narrow, by our tests."], "caution": "Some of these results are doubtful; see the notes after them.", "values": {"host_band_gap_eV": 3.57, "stable_charges": [1, -1], "transition_levels": [{"charges": "+1/-1", "above_valence_band_eV": 2.22, "below_conduction_band_eV": 1.35}]}, "structure": {"origin_choice": 2, "cell": {"a": 3.684, "b": 4.047, "c": 8.092}, "sites": [["Mg", "2a", 0.25, 0.25, 0.1697], ["Mg", "2b", 0.25, 0.75, 0.4538], ["O", "2a", 0.25, 0.25, 0.4237], ["Se", "2a", 0.25, 0.25, 0.8339]], "relaxed_in": "r²SCAN", "starting_structure": "a calculated one from the Alexandria database"}, "ground_state": {"method": "r²SCAN", "program": "our DFT code", "energy_above_hull_meV_per_atom": 71, "magnetic_order": "none"}, "notes_on_the_results": {"notes": ["VASP then ran HSE06 on three of the defect's structures and on the perfect cell, with the atoms held. Those are the states that were stable in r²SCAN or might become so, and the hybrid hasn't tested any other charge. The valence-band top is the perfect cell's highest level, moved by r²SCAN's step from its k-point to the true top, and the gap of 3.6 eV is HSE06's by our DFT code.", "As the Fermi level rises through the gap, the defect's charge goes from +1 to −1. (+1/−1) lies 2.22 eV above the valence-band top and 1.35 eV below the conduction-band bottom. It takes more than one electron at once (negative U), and there the charge 0 lies 0.60 eV higher.", "Counting from the valence-band top, the study from r²SCAN's energies, in the same gap, has (+1/−1) at 2.17 eV.", "At a charge of +1, it has 1 O at 1.00 Å. At a charge of −1, it has 3 Mg at 1.82 to 1.86 Å.", "HSE06 often makes so wide a gap too narrow, by a few tenths of an eV or, in the widest, by over 2 eV, so levels may lie further from one edge or both than is given, and one just inside the true gap may be missed."]}, "run_times": {"this_property": ["Our DFT code, r²SCAN single point (8 atoms, 72 k-points): 5 s on 4 vCPUs (Intel Xeon 6975P-C).", "Our DFT code, HSE06 single point with band energies (8 atoms, 75 k-points, bands at 3 k-points): 28 s on 16 vCPUs (Intel Xeon).", "Our DFT code, r²SCAN single point with band energies (8 atoms, 160 k-points, bands at 4 k-points): 5 s on 4 vCPUs (AMD EPYC 9R45).", "Our DFT code, r²SCAN DFPT Γ-point phonons, permittivity and Born charges with their ground state (8 atoms, 72 k-points, 500-point k-mesh for the density and further k-points of its own for the field's response): 26 s on 16 vCPUs (AMD EPYC).", "pydefect, finite-size charge corrections, 13 runs: 2 to 3 s each on 4 vCPUs (AMD EPYC), summing to 31 s.", "Its runs, timed or not, include those on the perfect crystal, and the semilocal search for the defect's structures."]}}